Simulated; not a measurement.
{"formula": "LaCo3Zn2", "space_group": "P6/mmm", "property": "electric field gradients and quadrupole couplings", "method": {"name": "r²SCAN", "program": "dft", "known_error": "In our tests on 74 crystals, none a known magnet or with a U, 83 quadrupole couplings lay typically 10% from the measured ones, but small ones can be far off, and in four salts with nearly degenerate d orbitals Fe's Mössbauer splittings were mostly 1.6 to 3 times too large."}, "notes": ["The gradients are for atoms at rest. Vzz is the tensor's principal value of largest size. A coupling is the size of eQVzz/h, for the isotope's tabulated quadrupole moment Q (Stone, IAEA, INDC(NDS)-0833, 2021).", "The gradients are those of the magnetic state, whose order, uneven filling of the orbitals or slight distortion can give a site a gradient or an asymmetry that the structure's symmetry forbids. Where it makes a site's atoms differ, the largest is given. An NQR line leaves out the hyperfine field of that order, which would split it.", "The remaining notes are on the crystal's structure and ground state.", "r²SCAN puts the magnetic metals Cr, Fe and Co too low in energy beside many of their compounds, so one that has been made can seem unstable, most of all where that element is among its competing phases.", "r²SCAN can give a metal moments that are too large, or that the real one lacks, and can choose the wrong order."], "caution": "Some of these results are doubtful; see the notes after them.", "structure": {"cell": {"a": 5.128, "c": 4.139}, "sites": [["La", "1a", 0, 0, 0], ["Co", "3g", 0.5, 0, 0.5], ["Zn", "2c", "1/3", "2/3", 0]], "relaxed_in": "r²SCAN", "starting_structure": "a calculated one from the Alexandria database"}, "values": {"sites": {"La": {"Vzz_1e21_V_per_m2": -3.19, "asymmetry": 0.0, "isotope": "139La", "quadrupole_coupling_size_MHz": 15.9, "highest_NQR_line_MHz": 3.4}, "Co": {"Vzz_1e21_V_per_m2": -2.0, "asymmetry": 0.3, "Vzz_axis": "along c", "isotope": "59Co", "quadrupole_coupling_size_MHz": 20.3, "highest_NQR_line_MHz": 4.31}, "Zn": {"Vzz_1e21_V_per_m2": -9.39, "asymmetry": 0.0, "isotope": "67Zn", "quadrupole_coupling_size_MHz": 27.7, "highest_NQR_line_MHz": 8.31}}}, "ground_state": {"method": "r²SCAN", "program": "dft", "energy_above_hull_meV_per_atom": 99, "magnetic_order": "ferromagnetic"}, "notes_on_the_results": {"notes": ["By Löwdin's projections, Co's d orbitals hold 7.83 electrons, and dxy + dx²−y² − (dxz + dyz)/2 − dz² is −0.11, with z along the axis of Vzz. These counts move charge from anions to cations, so they compare only between sites with like neighbours, and to about 0.03 electron. A positive imbalance makes Vzz more positive, but uneven p orbitals, which aren't counted, often outweigh it.", "At La and Zn, a coarser mesh of k-points may change the gradient by up to a quarter, or by 0.04 × 10²¹ V/m² where it is small."]}, "run_times": {"this_property": ["r²SCAN single point with electric field gradients (6 atoms, 5,120 k-points, spin-polarised): 57 s on 16 vCPUs (Intel Xeon).", "r²SCAN single point with electric field gradients (6 atoms, 2,205 k-points, spin-polarised): 61 s on 4 vCPUs (AMD EPYC).", "r²SCAN single point (6 atoms, 1,200 k-points, spin-polarised): 36 s on 4 vCPUs (AMD EPYC).", "Together these used 22 vCPU-minutes."]}}